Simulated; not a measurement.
{"material": "amorphous SiO₂/largely crystalline HfO₂ with an oxide layer of 75% P and 25% Ge", "family": "dipole layers between amorphous silica and largely crystalline hafnia", "design": {"dopant": "P", "codopant": "Ge", "share": 25}, "added_cations_1e14_per_cm2": {"Ge": 1.81, "P": 5.44}, "method": "Learned potentials made this structure. NEP89 quenched the two films, and PET-MAD relaxed them, and then, with every mass set to 25 u, melted the middle of the stack at 5000 K, held it at 3200 K for 4.5 ps, cooled it to 1400 K in 9 ps and then to 100 K, and relaxed it. r²SCAN at 500 eV (PAW, Γ point, dipole correction) then relaxed it for up to 12 steps, towards 0.12 eV/Å. Atoms tagged 0 stayed where the potentials put them, and those tagged 2 moved as one body. The undoped stacks' and crystalline oxides' values were calculated beforehand in the DFT code, with the same PAW files. A threshold shift is the vacuum step of a blank, which is the same stack with a layer of HfO₂, less this stack's. In trials with P alone, no chain of bonds joined the silica to the hafnia in 3 of 16 cells. The shift of such a cell is that of two separate faces with the oxide between them, and not of a bonded gate stack.", "check_against_measurements": "This method missed its check: for six elements, differences between mean shifts were 0.32 V off, where 0.25 was allowed and predicting no change gives 0.44. That supports a large change's direction, and not its size. The other quantities are unchecked. No measured shift was compared for Ge. No measured shift was compared for P.", "limits": "There is no silicon channel, gate metal or fixed charge, and the layer was put at the interface by hand. The potentials have no explicit long-range electrostatics. PET-MAD's energies favour large dipoles more than r²SCAN's do, so it probably exaggerates differences between layers. The slab's free faces can set its gap. The melt's height is fixed by an assumed volume for each oxide, which the added thickness mostly repeats.", "note": "This is one small glass. Its step scatters from glass to glass by 0.6 to 1.2 V, depending on the layer, so only the mean of many is a prediction. A state's shares are as the DFT code divides it among the atoms, and another division would give other shares.", "zero_of_the_shifts": "The blank only adds HfO₂ to HfO₂, which should shift nothing, yet its vacuum step lies 0.26 ± 0.05 V from that of the stack with no layer, for an unknown cause. So the zero of these shifts is unsure by about that much, and those from the blank were mostly more negative than the measured ones. This layer's mean shift is negative from the blank and positive from the stack with no layer, so the calculation doesn't show which way it moves a threshold.", "threshold_shift_of_all_cells_V": {"mean": -0.185, "standard_error": 0.107, "cells": 119, "mean_from_the_stack_with_no_layer": 0.08}, "r2SCAN": {"vacuum_step_hafnia_less_silica_eV": -0.98, "slab_gap_eV": 4.512, "highest_filled_state_shares": {"O": 0.94, "Si": 0.0, "Hf": 0.05, "P": 0.01, "Ge": 0.0}, "lowest_empty_state_shares": {"O": 0.62, "Si": 0.14, "Hf": 0.04, "P": 0.01, "Ge": 0.2}, "threshold_shift_V": -0.797, "largest_force_left_eV_per_angstrom": 0.94, "dopants": {"Ge": {"effective_coordination_number": 4.0, "oxygen_bond_angstrom": 1.756, "share_of_its_oxygens_on_Si": 1.0, "share_of_its_oxygens_on_Hf": 0.0}, "P": {"effective_coordination_number": 3.87, "oxygen_bond_angstrom": 1.536, "share_of_its_oxygens_on_Si": 0.32, "share_of_its_oxygens_on_Hf": 0.5}}, "Si_O_Si_bridges": 40, "oxygens_on_one_Si": 16, "O_O_bonds": 0}, "structure_from_the_learned_potentials": {"cell_angstrom": [10.5, 10.5, 31.0], "elements": "O O Si O Si Si Si O O O O Si O O O O O O O Si O Si O Si O Si Si O O Si O Si O O O O O Si O O Si O Si Si O O Si O O O O Si Si O O O Si O Si O O O O O O O O Si O Si Si O O O O O Hf O O Hf Hf Hf O O Hf O O O O O Hf O O Hf Hf Hf Hf O O O O O Hf O Hf O O O Hf O O O O O O O Hf Hf Hf Hf Hf O Hf Hf O O O O O O Hf O O Hf O O O Hf O O Hf O O O O O P O O O O O O P O O O P O O O O P O O Ge Ge O P O P", "tags": "101011100100100101101010100100100100001110111010000001001110011101100010112121111111211222211212121111211221211222221111112121111111211112211111111111111111111111111111111", "positions_angstrom": [[4.966, 3.303, 11.032], [4.858, 1.587, 7.878], [4.769, 6.642, 9.749], [4.294, 5.002, 6.956], [0.905, 2.935, 11.28], [3.786, 4.344, 11.443], [1.251, 9.814, 14.773], [9.667, 4.363, 6.361], [8.791, 8.791, 8.504], [3.738, 1.194, 10.172], [9.619, 6.216, 8.024], [8.195, 3.984, 6.981], [3.806, 5.528, 10.379], [8.882, 0.385, 5.409], [7.023, 5.058, 6.625], [0.013, 3.421, 10.003], [2.601, 3.229, 6.145], [1.443, 3.933, 14.254], [8.138, 2.703, 11.008], [2.325, 1.642, 6.246], [0.265, 8.786, 14.052], [7.65, 1.052, 6.255], [5.667, 9.236, 12.892], [9.894, 7.629, 8.76], [8.075, 0.193, 12.383], [5.708, 5.776, 7.213], [1.197, 8.036, 6.485], [9.667, 6.711, 12.826], [0.794, 8.129, 8.082], [0.125, 5.529, 6.93], [5.03, 7.599, 11.047], [8.999, 10.402, 8.51], [2.305, 1.253, 7.849], [3.179, 9.449, 11.694], [0.942, 1.291, 5.503], [7.701, 0.554, 7.807], [5.988, 5.991, 8.801], [3.509, 1.893, 8.755], [6.267, 0.962, 10.789], [10.139, 2.021, 14.721], [4.388, 8.5, 12.221], [0.524, 9.231, 5.632], [4.913, 1.708, 11.212], [10.468, 3.47, 13.999], [10.303, 3.23, 12.436], [8.339, 3.732, 8.578], [9.551, 7.72, 14.086], [3.242, 3.494, 8.765], [4.696, 9.592, 7.321], [5.389, 7.23, 6.551], [7.774, 2.646, 6.202], [4.857, 0.524, 6.62], [4.173, 8.086, 7.229], [8.622, 5.27, 10.801], [3.883, 7.493, 8.723], [3.593, 0.827, 5.636], [8.905, 3.817, 10.094], [4.134, 1.349, 12.596], [8.993, 6.753, 11.349], [1.544, 5.079, 7.59], [6.196, 0.616, 5.722], [1.332, 1.349, 11.308], [4.216, 4.921, 12.905], [10.088, 7.383, 10.337], [0.556, 6.672, 5.864], [8.948, 0.457, 10.015], [2.289, 3.749, 11.467], [10.387, 0.167, 5.989], [2.803, 8.039, 6.368], [2.924, 4.26, 7.36], [7.878, 1.116, 11.045], [10.269, 0.291, 7.6], [5.13, 2.732, 22.316], [8.586, 0.819, 22.756], [6.164, 4.499, 23.767], [7.879, 2.755, 21.307], [1.889, 6.245, 24.744], [5.534, 5.265, 19.538], [3.045, 4.376, 17.791], [1.397, 6.272, 21.052], [7.116, 6.127, 18.389], [6.715, 9.503, 19.034], [5.735, 5.883, 14.572], [8.563, 8.056, 22.811], [9.574, 0.996, 24.522], [10.229, 2.759, 20.028], [3.303, 0.851, 21.086], [6.162, 0.998, 23.774], [8.36, 2.746, 24.868], [3.219, 7.997, 24.705], [7.052, 6.251, 23.149], [8.229, 5.258, 16.698], [5.483, 7.882, 18.912], [1.889, 9.742, 24.747], [4.149, 8.078, 22.942], [7.052, 2.748, 23.149], [1.664, 2.806, 20.948], [8.358, 6.241, 24.864], [8.073, 7.919, 18.906], [10.051, 6.244, 20.159], [0.572, 7.996, 21.622], [2.5, 6.394, 19.438], [9.576, 4.497, 24.509], [1.362, 2.435, 16.534], [9.239, 1.163, 20.816], [3.215, 0.995, 24.695], [0.138, 2.739, 23.805], [7.339, 9.409, 21.043], [7.052, 9.749, 23.152], [8.573, 4.585, 22.809], [5.016, 6.316, 22.101], [8.358, 9.743, 24.875], [0.137, 6.244, 23.808], [0.136, 9.742, 23.817], [6.162, 7.998, 23.776], [0.849, 4.492, 25.581], [4.12, 4.461, 22.81], [4.212, 1.014, 22.956], [7.452, 1.71, 17.668], [9.049, 4.476, 20.734], [4.417, 3.711, 18.904], [6.898, 7.425, 16.371], [9.574, 7.997, 24.517], [9.022, 7.952, 20.786], [3.217, 4.498, 24.693], [5.091, 9.781, 22.423], [5.827, 2.743, 17.952], [2.603, 9.764, 22.926], [7.843, 0.878, 19.366], [3.247, 8.178, 21.119], [4.309, 6.81, 20.033], [7.671, 6.294, 21.185], [0.849, 0.997, 25.591], [2.177, 4.397, 16.066], [3.37, 4.148, 20.805], [2.341, 10.108, 19.251], [2.616, 6.164, 22.842], [1.888, 2.744, 24.742], [0.848, 7.991, 25.589], [9.999, 9.79, 20.315], [1.478, 9.712, 21.124], [0.707, 4.436, 21.539], [0.78, 1.073, 21.572], [2.637, 2.761, 22.858], [4.51, 7.673, 15.802], [5.444, 5.622, 17.066], [9.493, 5.388, 15.93], [6.122, 3.456, 13.85], [9.457, 1.769, 17.063], [8.156, 8.522, 14.07], [0.534, 0.106, 16.012], [3.617, 7.658, 13.454], [8.062, 4.55, 19.064], [0.15, 1.635, 16.152], [0.271, 5.019, 16.65], [9.357, 4.513, 14.624], [1.861, 0.389, 13.778], [5.723, 6.619, 15.969], [3.067, 2.019, 19.066], [7.757, 7.835, 11.426], [9.696, 6.867, 15.447], [6.849, 10.459, 17.243], [3.476, 0.596, 19.55], [2.401, 6.398, 15.278], [2.5, 8.911, 15.363], [7.39, 9.092, 12.622], [2.611, 0.54, 12.208], [4.862, 0.151, 19.202], [5.06, 4.412, 14.148], [4.044, 4.087, 15.223], [3.208, 7.6, 14.948]]}, "structure_after_r2SCAN": {"cell_angstrom": [10.5, 10.5, 31.0], "elements": "O O Si O Si Si Si O O O O Si O O O O O O O Si O Si O Si O Si Si O O Si O Si O O O O O Si O O Si O Si Si O O Si O O O O Si Si O O O Si O Si O O O O O O O O Si O Si Si O O O O O Hf O O Hf Hf Hf O O Hf O O O O O Hf O O Hf Hf Hf Hf O O O O O Hf O Hf O O O Hf O O O O O O O Hf Hf Hf Hf Hf O Hf Hf O O O O O O Hf O O Hf O O O Hf O O Hf O O O O O P O O O O O O P O O O P O O O O P O O Ge Ge O P O P", "tags": "101011100100100101101010100100100100001110111010000001001110011101100010112121111111211222211212121111211221211222221111112121111111211112211111111111111111111111111111111", "positions_angstrom": [[4.997, 3.27, 10.887], [4.858, 1.587, 7.878], [4.786, 6.646, 9.77], [4.294, 5.002, 6.956], [0.967, 2.803, 11.432], [3.834, 4.275, 11.43], [1.718, 9.471, 14.935], [9.667, 4.363, 6.361], [8.791, 8.791, 8.504], [3.746, 1.163, 10.154], [9.619, 6.216, 8.024], [8.195, 3.984, 6.981], [3.838, 5.542, 10.451], [8.882, 0.385, 5.409], [7.023, 5.058, 6.625], [0.042, 3.22, 10.134], [2.601, 3.229, 6.145], [1.775, 3.472, 14.439], [8.156, 2.656, 11.027], [2.325, 1.642, 6.246], [0.836, 8.44, 14.088], [7.65, 1.052, 6.255], [5.948, 9.067, 13.042], [9.894, 7.629, 8.76], [8.151, 0.163, 12.391], [5.708, 5.776, 7.213], [1.197, 8.036, 6.485], [9.914, 6.554, 12.84], [0.794, 8.129, 8.082], [0.125, 5.529, 6.93], [5.175, 7.57, 11.053], [8.999, 10.402, 8.51], [2.305, 1.253, 7.849], [3.443, 9.371, 11.866], [0.942, 1.291, 5.503], [7.701, 0.554, 7.807], [5.988, 5.991, 8.801], [3.509, 1.893, 8.755], [6.306, 0.9, 10.758], [10.386, 1.672, 14.851], [4.648, 8.39, 12.347], [0.524, 9.231, 5.632], [4.965, 1.684, 11.153], [10.74, 3.166, 14.223], [10.438, 3.151, 12.645], [8.339, 3.732, 8.578], [9.967, 7.558, 14.118], [3.242, 3.494, 8.765], [4.696, 9.592, 7.321], [5.389, 7.23, 6.551], [7.774, 2.646, 6.202], [4.857, 0.524, 6.62], [4.173, 8.086, 7.229], [8.774, 5.192, 10.813], [3.883, 7.493, 8.723], [3.593, 0.827, 5.636], [8.959, 3.729, 10.11], [4.266, 1.371, 12.584], [9.154, 6.653, 11.405], [1.544, 5.079, 7.59], [6.196, 0.616, 5.722], [1.433, 1.223, 11.596], [4.292, 4.677, 12.941], [10.135, 7.365, 10.327], [0.556, 6.672, 5.864], [8.976, 0.437, 10.014], [2.335, 3.67, 11.45], [10.387, 0.167, 5.989], [2.803, 8.039, 6.368], [2.924, 4.26, 7.36], [7.902, 1.067, 11.067], [10.269, 0.291, 7.6], [5.568, 1.82, 22.718], [9.007, -0.058, 23.152], [6.597, 3.592, 24.152], [8.3, 1.873, 21.686], [2.322, 5.338, 25.129], [5.86, 4.404, 19.615], [3.602, 3.55, 17.801], [1.838, 5.387, 21.444], [7.561, 5.336, 18.747], [7.137, 8.681, 19.46], [5.978, 5.457, 14.513], [8.989, 7.129, 23.19], [10.007, 0.09, 24.907], [10.644, 1.876, 20.417], [3.699, 0.014, 21.462], [6.595, 0.092, 24.159], [8.793, 1.839, 25.253], [3.652, 7.09, 25.09], [7.485, 5.344, 23.534], [8.915, 5.218, 17.138], [5.946, 7.031, 19.343], [2.322, 8.836, 25.132], [4.575, 7.161, 23.327], [7.486, 1.841, 23.534], [2.078, 1.912, 21.369], [8.791, 5.334, 25.249], [8.498, 7.109, 19.289], [10.484, 5.364, 20.555], [0.991, 7.105, 22.035], [2.974, 5.386, 19.836], [10.009, 3.59, 24.894], [1.492, 2.127, 16.752], [9.661, 0.274, 21.211], [3.648, 0.088, 25.08], [0.571, 1.832, 24.19], [7.806, 8.585, 21.455], [7.486, 8.842, 23.537], [9.013, 3.71, 23.176], [5.46, 5.389, 22.44], [8.791, 8.836, 25.26], [0.57, 5.337, 24.193], [0.569, 8.836, 24.202], [6.595, 7.092, 24.161], [1.282, 3.585, 25.967], [4.553, 3.539, 23.196], [4.647, 0.103, 23.344], [7.81, 0.842, 18.018], [9.46, 3.593, 21.071], [4.706, 2.826, 19.152], [7.478, 7.149, 15.649], [10.007, 7.09, 24.902], [9.464, 7.073, 21.172], [3.65, 3.592, 25.079], [5.518, 8.865, 22.799], [6.18, 1.87, 18.294], [3.049, 8.864, 23.314], [8.308, 0.032, 19.706], [3.631, 7.234, 21.51], [4.765, 5.912, 20.412], [8.058, 5.407, 21.521], [1.282, 0.09, 25.976], [2.633, 3.982, 16.175], [3.815, 3.176, 21.151], [2.77, 9.185, 19.664], [3.065, 5.25, 23.23], [2.321, 1.837, 25.127], [1.281, 7.084, 25.974], [10.435, 8.902, 20.714], [1.894, 8.82, 21.535], [1.139, 3.556, 21.938], [1.181, 0.182, 21.991], [3.075, 1.862, 23.253], [4.992, 7.295, 15.907], [6.231, 5.389, 17.056], [10.034, 5.268, 16.159], [6.29, 3.151, 13.51], [9.651, 1.173, 17.149], [8.782, 8.659, 14.051], [0.895, -0.264, 16.125], [3.963, 7.465, 13.571], [8.478, 3.71, 19.356], [0.387, 1.232, 16.278], [0.881, 4.949, 16.768], [9.752, 4.247, 14.986], [2.316, 0.147, 14.04], [6.306, 6.289, 15.837], [3.426, 1.098, 19.376], [7.906, 7.694, 11.598], [10.128, 6.668, 15.47], [7.215, 9.575, 17.652], [3.87, -0.284, 19.935], [2.928, 6.012, 15.371], [2.932, 8.553, 15.592], [7.675, 9.013, 12.754], [2.801, 0.432, 12.391], [5.276, -0.708, 19.639], [5.284, 4.073, 14.041], [4.417, 3.633, 15.212], [3.672, 7.27, 15.09]]}, "run_times": ["melt and quench of 2 cells with the learned potential PET-MAD, 64 runs (171 atoms): 2,592 to 8,457 s each on 4 vCPUs (AMD EPYC, Intel Xeon).", "r²SCAN relaxation, 127 runs (171 atoms): 116 to 1,870 s each on 16 vCPUs (AMD EPYC, Intel Xeon).", "HSE06 single point, 4 runs (171 atoms): 499 to 594 s each on 16 vCPUs (AMD EPYC)."]}